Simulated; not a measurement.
{"formula": "TlBr3", "space_group": "C2/m", "property": "band gap under pressure", "method": {"name": "r²SCAN+rVV10, from cells of slightly less and more volume with the shape and atoms relaxed, at 0 K", "program": "dft", "known_error": "In our tests of r²SCAN on nine mostly stiff crystals without moments, the gap's dE/d ln V was on average 1.0 eV from the measured one and its dE/dP 7 meV per GPa, though a soft crystal's error per GPa can be many times that."}, "notes": ["Its molecules, chains or layers are only weakly bound to one another, so the modulus, and any slope per GPa, is rough.", "The slopes leave out spin–orbit coupling, which can change them.", "The remaining notes are on the crystal's structure and ground state.", "The gap of a halide in r²SCAN+rVV10 is typically 25 to 35% too narrow, by our tests."], "caution": "The crystal's structure or ground state is in some doubt; see the notes after the results.", "structure": {"cell": {"a": 6.866, "b": 11.893, "c": 6.697, "beta": 109.42}, "sites": [["Tl", "4g", 0, 0.1665, 0], ["Br", "4i", 0.2384, 0, 0.2556], ["Br", "8j", 0.2475, 0.1707, 0.7484]], "relaxed_in": "r²SCAN+rVV10", "starting_structure": "a calculated one from the Alexandria database"}, "values": {"gap_slope_with_pressure_meV_per_GPa": -72.7, "gap_slope_with_log_volume_eV": 1.03, "least_direct_gap_slope_with_log_volume_eV": 1.21, "hydrostatic_bulk_modulus_GPa": 14.2}, "ground_state": {"method": "r²SCAN+rVV10", "program": "dft", "energy_above_hull_meV_per_atom": 0, "band_gap_eV": 1.72, "band_gap_with_spin_orbit_eV": 1.68, "magnetic_order": "none"}, "notes_on_the_results": {"notes": ["With 2% less and more volume (steps of 0.02 in ln V), and the shape and atoms relaxed, the pressure changes by +0.31 and −0.26 GPa, which is a bulk modulus of 14.2 GPa. Each 1% of volume changes a by 0.27%, b by 0.25% and c by 0.45%, and the angles too.", "The r²SCAN+rVV10 gap changes by −21 meV when squeezed and by +20 meV when stretched, so dE/d ln V is 1.03 eV and dE/dP is −72.7 meV per GPa.", "The least direct gap changes by −25 meV when squeezed and by +24 meV when stretched, so its dE/d ln V is 1.21 eV and its dE/dP is −85.4 meV per GPa.", "The remaining notes are on the crystal's structure and ground state.", "Learned potentials relaxed some other structures of this formula and put them higher, and DFT didn't calculate them, so one may still be lower."]}, "run_times": {"this_property": ["r²SCAN+rVV10 relaxation in a fixed cell, 9 runs (8 atoms, 180 k-points): from 6 s (1 step) to 19 s (3 steps) on 16 vCPUs, summing to 1.8 min.", "r²SCAN+rVV10 single point with band energies, 3 runs (8 atoms, 36 k-points, bands at 44 k-points): 13 s each on 4 vCPUs (Intel Xeon), summing to 39 s.", "Together these used 32 vCPU-minutes."]}}